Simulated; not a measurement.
{"formula": "Ca3PtP2", "space_group": "Pnma", "property": "band gap", "method": {"name": "HSE06, without phonons or spin–orbit coupling, but for the values that name the coupling", "program": "dft", "known_error": "In our tests on nine compounds of Pd, Pt or Ir without moments, none an oxide, fluoride or chloride, HSE06 missed the measured gap by 0.3 eV on average, either way."}, "notes": ["HSE06's band edges were sought on its k-mesh, at points where the ground state's bands lie at or near their edges, and where its own levels pointed to a narrower gap. So a place that symmetry doesn't fix is usually taken from those bands, and is only rough.", "The change that spin–orbit coupling makes to the gap is from HSE06 made self-consistent with it.", "Coordinates of k are in the reciprocal axes of the conventional cell."], "values": {"band_gap_eV": 0.43, "gap_type": "indirect", "valence_top_at": "near k = (0, 0, 0.38)", "conduction_bottom_at": "near k = (0.33, 0, 0)", "least_direct_gap_eV": 0.47, "least_direct_gap_at": "near k = (0.3, 0, 0)", "band_gap_with_spin_orbit_eV": 0.46, "least_direct_gap_with_spin_orbit_eV": 0.51}, "structure": {"cell": {"a": 11.281, "b": 4.229, "c": 11.428}, "sites": [["Ca", "4c", 0.0573, 0.25, 0.1206], ["Ca", "4c", 0.2082, 0.25, 0.8095], ["Ca", "4c", 0.3783, 0.25, 0.0519], ["Pt", "4c", 0.1265, 0.25, 0.3634], ["P", "4c", 0.3087, 0.25, 0.4894], ["P", "4c", 0.4792, 0.25, 0.811]], "relaxed_in": "r²SCAN", "starting_structure": "a calculated one from the Alexandria database"}, "ground_state": {"method": "r²SCAN", "program": "dft", "energy_above_hull_meV_per_atom": 56, "band_gap_eV": 0.12, "band_gap_with_spin_orbit_eV": 0.16, "magnetic_order": "none"}, "notes_on_the_results": {"notes": ["At their nearest, the two edges' k-points lie 0.28 Å⁻¹ apart.", "The coupling changes the ground state's gap by at most a third, and on average narrows its direct gaps by under a third of the least one, so the bands are taken not to be inverted by it."]}, "run_times": {"this_property": ["HSE06 single point with band energies, 6 runs (24 atoms): from 37 s (20 k-points, bands at 10 k-points) to 78 s (32 k-points, bands at 5 k-points) on 32 vCPUs (Intel Xeon), summing to 6.5 min.", "HSE06 single point with band energies, 3 runs (24 atoms, 6 k-points): from 32 s (bands at 4 k-points) to 73 s (bands at 7 k-points) on 16 vCPUs (Intel Xeon), summing to 2.9 min.", "HSE06+SOC single point with band energies, 3 runs (24 atoms, 20 k-points): from 5.4 min (bands at 4 k-points) to 11 min (bands at 10 k-points) on 32 vCPUs (Intel Xeon), summing to 26 min.", "Together these used 18 vCPU-hours."]}}